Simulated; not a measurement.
{"formula": "CoSbS", "space_group": "Pbca", "property": "point defect", "of": {"defect": "Se on S's site"}, "method": {"name": "HSE06 supercell at one k-point, with the atoms held where r²SCAN left them after a search in PBEsol, and corrected for its size", "program": "VASP 6.6.1, with our DFT code for the band gap and the permittivities, and pydefect 0.10.1 for the correction"}, "notes": ["Charges from +2 to −2 were calculated, in a supercell of 96 atoms whose images lie 11.8 Å apart. There, at one mean-value k-point, away from Γ, VASP relaxed 15 defect structures with PBEsol, and then, with r²SCAN, the best at each charge that the defect held. A relaxation stops, often at its first step in the second functional, once it is predicted to gain under 4 meV more in the first or 8 meV in the second, and that gain is counted. One that runs out of steps may have up to 50 meV left. The size correction (after Kumagai and Oba) uses a static permittivity of 25 to 29 by axis.", "VASP then ran HSE06 on one of the defect's structures and on the perfect cell, with the atoms held. Those are the states that were stable in r²SCAN or might become so, and the hybrid hasn't tested any other charge. The valence-band top is the perfect cell's highest level, moved by r²SCAN's step from its k-point to the true top, and the gap of 1.0 eV is HSE06's by our DFT code. These values leave out spin–orbit coupling, which hardly changes the ground state's gap.", "An electron that might trap itself beside it wasn't sought. Only the nearest neighbours are listed, so longer bonds may be left out.", "HSE06 may make the gap of a non-magnetic compound of Co far too wide, as it does pyrite's by over 1 eV, so levels may lie nearer one edge or both than is given."], "caution": "The crystal's structure or ground state is in some doubt; see the notes after the results.", "values": {"host_band_gap_eV": 1.0, "stable_charges": [0], "transition_levels": []}, "structure": {"cell": {"a": 5.845, "b": 5.924, "c": 11.669}, "sites": [["Co", "8c", 0.0152, 0.1801, 0.1401], ["Sb", "8c", 0.1297, 0.1916, 0.9305], ["S", "8c", 0.1254, 0.5563, 0.1859]], "relaxed_in": "r²SCAN", "starting_structure": "a calculated one from the Materials Project"}, "ground_state": {"method": "r²SCAN", "program": "our DFT code", "energy_above_hull_meV_per_atom": 50, "magnetic_order": "none"}, "notes_on_the_results": {"notes": ["The defect is neutral at every Fermi level, with no level found in the gap. No positive state was found to be stable in the gap. No negative state was found to be stable in the gap.", "Counting from the valence-band top, the study from r²SCAN's energies, in the same gap, has no level in the gap.", "At a charge of 0, it has 3 Co at 2.36 to 2.42 Å and 1 Sb at 2.60 Å, where S had 3 Co at 2.29 to 2.38 Å and 1 Sb at 2.51 Å.", "The remaining notes are on the crystal's structure and ground state.", "The crystal lies 50 meV per atom above another structure of this formula, a measured one (COD 9004094) in space group Pbca too but with its atoms arranged differently.", "In r²SCAN, a gap as narrow as this crystal's is often half the real one, or less."], "on_the_method": {"known_error": "This sort of defect wasn't checked systematically, but donors' levels deeper than 0.1 eV were 0.3 eV from measured ones on average, and anion vacancies' 0.5 eV."}}, "run_times": {"this_property": ["Our DFT code, r²SCAN single point (24 atoms, 24 k-points): 30 s on 4 vCPUs (Intel Xeon).", "Our DFT code, HSE06 single point with band energies (24 atoms, 75 k-points, bands at 8 k-points): 9.8 min on 32 vCPUs (Intel Xeon).", "Our DFT code, HSE06 single point (24 atoms, 75 k-points): 4.2 min on 32 vCPUs (Intel Xeon).", "Our DFT code, r²SCAN single point with band energies (24 atoms, 75 k-points, bands at 4 k-points): 44 s on 4 vCPUs (Intel Xeon).", "Our DFT code, r²SCAN DFPT Γ-point phonons, permittivity and Born charges with their ground state (24 atoms, 100 k-points, further k-points of its own for the field's response): 8.1 min on 16 vCPUs (Intel Xeon).", "pydefect, finite-size charge corrections, 12 runs: 2 to 4 s each on 4 vCPUs (AMD EPYC), summing to 28 s.", "Its runs, timed or not, include those on the perfect crystal, and the semilocal search for the defect's structures."]}}